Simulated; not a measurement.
{"formula": "BaAg2As2", "space_group": "I4/mmm", "property": "electric field gradients and quadrupole couplings", "method": {"name": "r²SCAN", "program": "dft", "known_error": "In our tests on 74 crystals, 83 quadrupole couplings of various elements lay typically 10% from the measured ones, and within 25% four times in five, though small ones can be far off."}, "notes": ["The gradients are for atoms at rest. Vzz is the tensor's principal value of largest size. A coupling is the size of eQVzz/h, for the isotope's tabulated quadrupole moment Q (Stone, IAEA, INDC(NDS)-0833, 2021)."], "caution": "Some of these results are doubtful; see the notes after them.", "values": {"sites": {"Ba": {"Vzz_1e21_V_per_m2": 1.03, "asymmetry": 0.0, "isotope": "137Ba", "quadrupole_coupling_size_MHz": 5.88, "highest_NQR_line_MHz": 2.94}, "Ag": {"Vzz_1e21_V_per_m2": -0.85, "asymmetry": 0.0}, "As": {"Vzz_1e21_V_per_m2": 23.8, "asymmetry": 0.0, "Vzz_axis": "along c (towards a neighbouring As)", "isotope": "75As", "quadrupole_coupling_size_MHz": 179, "highest_NQR_line_MHz": 89.4}}}, "structure": {"cell": {"a": 4.573, "c": 11.256}, "sites": [["Ba", "2a", 0, 0, 0], ["Ag", "4d", 0, 0.5, 0.25], ["As", "4e", 0, 0, 0.3844]], "relaxed_in": "r²SCAN", "starting_structure": "a measured one from the Crystallography Open Database"}, "ground_state": {"method": "r²SCAN", "program": "dft", "energy_above_hull_meV_per_atom": 17, "magnetic_order": "none"}, "notes_on_the_results": {"notes": ["By Löwdin's projections, As's p orbital along the axis of Vzz holds 1.02 electrons, and the two across it 1.42 each on average. These counts move charge from anions to cations, so they compare only between sites with like neighbours, and to about 0.03 electron. In our tests such counts followed large changes of a gradient, but not always those of about 10%.", "At Ba and Ag, a coarser mesh of k-points may change the gradient by up to a quarter, or by 0.04 × 10²¹ V/m² where it is small."]}, "run_times": {"this_property": ["r²SCAN single point with electric field gradients (5 atoms, 3,888 k-points): 8 s on 16 vCPUs (AMD EPYC).", "r²SCAN single point with electric field gradients (5 atoms, 1,600 k-points): 11 s on 4 vCPUs (AMD EPYC).", "r²SCAN single point (5 atoms, 864 k-points): 14 s on 4 vCPUs (AMD EPYC).", "Together these used 3.8 vCPU-minutes."]}}